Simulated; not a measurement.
{"formula": "MgMoO4", "space_group": "P2/c", "property": "point defect", "of": {"defect": "C on O's site", "site": ["O", "4g", 0.2836, 0.3931, 0.0591]}, "method": {"name": "HSE06 supercell at one k-point, with the atoms held where r²SCAN left them after a search in PBEsol, and corrected for its size", "program": "VASP 6.6.1, with our DFT code for the band gap and the permittivities, and pydefect 0.10.1 for the correction", "known_error": "Only two deep acceptors' levels were checked, which were 0.06 and 0.13 eV deeper than measured."}, "notes": ["In such a compound of Mo, HSE06's gap may be too wide as well as too narrow, and the levels' depths err with it.", "The remaining notes are on the crystal's structure and ground state.", "The gap in r²SCAN is typically 20 to 30% too narrow, by our tests."], "caution": "Some of these results are doubtful; see the notes after them.", "structure": {"cell": {"a": 4.691, "b": 5.701, "c": 4.884, "beta": 89.98}, "sites": [["Mg", "2e", 0, 0.177, 0.25], ["Mo", "2f", 0.5, 0.6895, 0.25], ["O", "4g", 0.2438, 0.1217, 0.5975], ["O", "4g", 0.2836, 0.3931, 0.0591]], "relaxed_in": "r²SCAN", "starting_structure": "a calculated one from the Materials Cloud three-dimensional crystals database, as copied in the data set Massive Atomic Diversity"}, "values": {"host_band_gap_eV": 3.95, "stable_charges": null, "transition_levels": [{"charges": "+4/+3", "above_valence_band_eV": 1.92, "below_conduction_band_eV": 2.03}, {"charges": "+3/+1", "above_valence_band_eV": null, "below_conduction_band_eV": null}, {"charges": "+1/-2", "above_valence_band_eV": null, "below_conduction_band_eV": null}]}, "ground_state": {"method": "r²SCAN", "program": "our DFT code", "energy_above_hull_meV_per_atom": 6, "magnetic_order": "none"}, "notes_on_the_results": {"notes": ["Charges from +4 to −2 were calculated, in a supercell of 96 atoms whose images lie 11.0 Å apart. There, at one mean-value k-point, away from Γ, VASP relaxed 22 defect structures with PBEsol, and then, with r²SCAN, the best at each charge that the defect held. A relaxation stops, often at its first step in the second functional, once it is predicted to gain under 4 meV more in the first or 8 meV in the second, and that gain is counted. One that runs out of steps may have up to 50 meV left. The size correction (after Kumagai and Oba) uses a static permittivity of 11.3 to 19.8 by axis. Of two sites it is on the one that is lowest at a charge of −2, by 0.35 eV in PBEsol. Its other charges were started only there, and on another site its levels may differ.", "VASP then ran HSE06 on seven of the defect's structures and on the perfect cell, with the atoms held. Those are the states that were stable in r²SCAN or might become so, and the hybrid hasn't tested any other charge. The valence-band top is the perfect cell's highest level, moved by r²SCAN's step from its k-point to the true top, and the gap of 3.9 eV is HSE06's by our DFT code.", "The study in r²SCAN has these doubts. At a charge of −2, but for the move of the conduction-band bottom to HSE06's, electrons are bound hardly more deeply than in the perfect crystal, if at all, and may lie on the host. So that charge isn't counted. Whether a charge more negative than 0 is stable isn't known, since that turns on an energy that this method can't give. The hybrid ran only on its structures, so a level beside a charge of −2 isn't settled here either.", "At a charge of +2 it was run only without spin, between two states that have spin. So a lower state there may have been missed, and the level that skips it isn't settled.", "As the Fermi level rises through the gap, the defect's charge seems to go from +4 to +3, then +1, then −2. (+4/+3) lies 1.92 eV above the valence-band top and 2.03 eV below the conduction-band bottom. (+3/+1) isn't settled, and came out 2.85 eV above the valence-band top and 1.10 eV below the conduction-band bottom. It takes more than one electron at once (negative U), and there the charge +2 lies 0.25 eV higher. (+1/−2) isn't settled, and came out 3.46 eV above the valence-band top and 0.49 eV below the conduction-band bottom. It takes more than one electron at once (negative U), and there the charge 0 lies 0.21 eV higher and −1 lies 0.22 eV higher.", "Counting from the valence-band top, the study from r²SCAN's energies, in the same gap, has (+4/+3) at 2.09 eV; (+3/+2) at 2.79 eV; (+2/+1) at 2.82 eV; (+1/0) at 3.27 eV; (0/−2) at 3.29 eV. Not all of that study's levels are settled.", "At a charge of −2, it has 2 Mo at 1.82 to 1.99 Å and 1 Mg at 2.15 Å, where O had 2 Mo at 1.88 to 2.18 Å and 1 Mg at 2.04 Å. At a charge of +1, with one unpaired electron and 79% of the atoms' spin on one Mo, it has 2 O at 1.39 to 1.45 Å and 1 Mo at 2.04 Å, where O had 2 Mo at 1.88 to 2.18 Å and 1 Mg at 2.04 Å (of which 1 Mg is now 3.28 Å away and 1 Mo is now 2.19 Å away), and lies 1.3 Å off the site. At a charge of +3, with one unpaired electron and 80% of the atoms' spin on one Mo, it has 2 O at 1.32 Å, where O had 2 Mo at 1.88 to 2.18 Å and 1 Mg at 2.04 Å (of which 1 Mg is now 2.42 Å away and 2 Mo are now 2.77 to 3.10 Å away), and lies 1.4 Å off the site, and one O atom has moved 0.8 Å towards the defect's site. At a charge of +4, it has 2 O at 1.32 Å, where O had 2 Mo at 1.88 to 2.18 Å and 1 Mg at 2.04 Å (of which 1 Mg is now 2.44 Å away and 2 Mo are now 2.76 to 3.03 Å away), and lies 1.4 Å off the site, and one O atom has moved 0.8 Å towards the defect's site.", "At a charge of +2, HSE06 leaves a force of 1.4 eV/Å, net of any in the perfect cell, on an atom of a localised state that misses being stable by 0.25 eV, so that state might gain up to some tenths of an eV by relaxing.", "No charge more positive than +4 was calculated, though it may reach one, so a level may be missing. Only the nearest neighbours are listed, so longer bonds may be left out.", "The remaining notes are on the crystal's structure and ground state.", "The crystal lies 6 meV per atom above another structure of this formula, a measured one (COD 2300504) in space group C2/m."]}, "run_times": {"this_property": ["Our DFT code, r²SCAN single point (12 atoms, 72 k-points): 7 s on 4 vCPUs (AMD EPYC).", "Our DFT code, HSE06 single point with band energies (12 atoms, 72 k-points, bands at 5 k-points): 58 s on 16 vCPUs (AMD EPYC).", "Our DFT code, r²SCAN single point with band energies (12 atoms, 160 k-points, bands at 4 k-points): 10 s on 4 vCPUs (AMD EPYC).", "Our DFT code, r²SCAN DFPT Γ-point phonons, permittivity and Born charges with their ground state (12 atoms, 108 k-points, further k-points of its own for the field's response): 21 s on 16 vCPUs (Intel Xeon).", "pydefect, finite-size charge corrections, 31 runs: 2 to 3 s each on 4 vCPUs, summing to 69 s.", "Its runs, timed or not, include those on the perfect crystal, and the semilocal search for the defect's structures."]}}